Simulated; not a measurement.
{"formula": "Sc3Ni7P4", "space_group": "C2/m", "property": "magnetic moments under pressure", "method": {"name": "r²SCAN, from cells of slightly less and more volume with the shape and atoms relaxed, at 0 K", "program": "dft", "known_error": "In our tests of r²SCAN on three strongly magnetic metals, the net moment's fall with pressure was within 12% of the measured one in two of them, but three times too small in YFe₂, and in 29 crystals whose d ln m/d ln V was 1 or more, another meta-GGA found no magnetic order in half, and typically differed by a factor of two in the rest."}, "caution": "The crystal's structure or ground state is in some doubt; see the notes after the results.", "structure": {"cell": {"a": 13.897, "b": 3.653, "c": 8.552, "beta": 125.43}, "sites": [["Sc", "2a", 0, 0, 0], ["Sc", "4i", 0.3216, 0, 0.3248], ["Ni", "2c", 0, 0, 0.5], ["Ni", "4i", 0.1671, 0, 0.425], ["Ni", "4i", 0.3094, 0, 0.9756], ["Ni", "4i", 0.4897, 0, 0.7109], ["P", "4i", 0.1089, 0, 0.8235], ["P", "4i", 0.3384, 0, 0.7375]], "relaxed_in": "r²SCAN", "starting_structure": "a calculated one from the Alexandria database"}, "values": {"log_moment_slope_with_log_volume": 3.52, "hydrostatic_bulk_modulus_GPa": 174}, "ground_state": {"method": "r²SCAN", "program": "dft", "energy_above_hull_meV_per_atom": 0, "magnetic_order": "antiferromagnetic"}, "notes_on_the_results": {"notes": ["With 2% less and more volume (steps of 0.02 in ln V), and the shape and atoms relaxed, in the same magnetic order, the pressure changes by +3.64 and −3.32 GPa, which is a bulk modulus of 174 GPa. Each 1% of volume changes a by 0.35%, b by 0.32% and c by 0.34%, and the angles too.", "The integral of the spin density's size, which is 0.11 μB per atom, changes by −7.23% when squeezed and by +6.85% when stretched, so d ln m/d ln V is 3.52.", "The remaining notes are on the crystal's structure and ground state.", "DFT often gives a metal weak moments that the real one lacks, so this one's may not be real."]}, "run_times": {"this_property": ["r²SCAN relaxation in a fixed cell, 7 runs (28 atoms, 252 k-points, spin-polarised): from 72 s (2 steps) to 6.5 min (4 steps) on 16 vCPUs, summing to 21 min."]}}